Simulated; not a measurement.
{"film": "CuAl2", "face": "θ-CuAl₂(001)", "precursor": "Cu(P(CH3)3)Cp", "co_reactants": ["Al(CH3CH(CH2)CH3)3"], "abbreviations": {"CH3CH(CH2)CH3": "isobutyl, C4H9", "CpH": "cyclopentadiene, C5H6", "Cp": "cyclopentadienyl, C5H5"}, "about": "A calculated cycle of thermal atomic layer deposition (ALD), in growth on one face of the film itself, so it says nothing of nucleation on another material. Its values are calculated, and use a measurement only where they say so. The precursor and the process may never have been tried, and volatility wasn't calculated. * marks an adsorbed species, (g) a gas and (s) a solid. Formulas show which atoms are joined, and no multiple bonds.", "caveat": "In rev-vdW-DF2's tests of this slab with Cl, CO and an adatom, a finer k-mesh than the energies' moved an energy of adsorption by up to 0.07 eV (5.8%), a wider cell (where the site was the same) by 0.02 eV (1.8%), and more held layers by 0.10 eV (8.0%), where the percentages are of those energies' mean size. The film is taken to be this form of the crystal, though it may grow in another, or be amorphous.", "series": ["Thermal ALD on θ-CuAl₂(001) with Al(CH3CH(CH2)CH3)3, in which the metal's precursor changes", "Thermal ALD on θ-CuAl₂(001) from Cu(P(CH3)3)Cp, in which the co-reactant changes", "Thermal ALD from Cu(P(CH3)3)Cp and Al(CH3CH(CH2)CH3)3, in which the film or its face changes"], "conditions": "Cu(P(CH3)3)Cp at 10 Pa for 2 s, then Al(CH3CH(CH2)CH3)3 at 100 Pa for 10 s, each followed by 5 s in vacuum.", "method": {"slab": "The slab was cut from the crystal at rev-vdW-DF2's lattice (a = 6.044, c = 4.870 Å), and is 7.1 Å thick, with its lowest 55% of atoms held and Al outermost. In rev-vdW-DF2 it had the lowest surface energy of 29 endings of 9 low-index faces that aren't polar, each in its smallest cell, at chemical potentials midway between those of the film's equilibria with its two neighbouring solids.", "dft": "Plane-wave PAW DFT in our DFT code. Each adsorbed fragment and each step was calculated alone on a slab about 11 to 14 Å wide. Learned potentials proposed poses and paths, and rev-vdW-DF2 gave the structures and the adsorbates' harmonic vibrations. r²SCAN+rVV10, optB88-vdW and RPBE are single points on those. optB88-vdW is close kin to rev-vdW-DF2, so their agreement shows little. RPBE has no dispersion, and can leave a molecule unbound on those structures, which acts as a false barrier to its landing, so its kinetics means little for bulky precursors.", "network": "The steps were listed by rule: the loss of each ligand, the scissions of small fragments, chosen transfers of H and of ligands, and the ways to volatile products. A step outside that list may be faster. A metal complex or silane that any of our cycles doses is taken only in the pose in which it lands, even where a step makes it on the face. Some have a form that is lower by 0.2 to about 2 eV, so such a step can be far too slow. A larger ligand breaks down only by the one or two routes that a rough search with the learned potential PET-MAD found easiest, and takes H in one order. That choice matters: for one Ru precursor, adding other cycles' carbon fragments cut the growth 7 to 600 times, and the precursor's own deposition thousands of times. The co-reactant by itself runs on all this cycle's steps, which depend on the precursor's ligands, so its own deposit, and whether growth counts as self-limited, can differ greatly between cycles on one face.", "rates": "Harmonic transition-state theory, on the adsorbates' own modes less a saddle's lowest, with those under 50 cm⁻¹ raised to that, and ideal gases with their full entropy. There's no tunnelling, and equivalent paths count once. Diffusion and a molecule's landing in its adsorbed state are assumed to have no barrier. An atom joins or leaves a solid, with no barrier, as a bare adatom. On a flat face a lone one usually lies well above the solid, so the last ligand may leave more easily at a real step or island. A metal atom can also do so with one of the face's O, as at a kink, and in a further run with one halogen. Either can give etching, which may or may not be real. Where DFT's layers of a compound film's own elements, or of Al or Zn, gather into islands, atoms also pass straight between those and the solids, which can speed etching as well as growth, though a step's values are a lone adatom's. Other atoms first have to leave theirs.", "simulation": "Our own mean-field rate equations, with 15 sites a nm² and nothing fitted to measurements, ran from the clean face for up to 100 cycles. Residues can go on building up for thousands, so even a growth that isn't marked as still changing may later fall, or stop. By-products never return, one with a metal, Si or B but no C or H leaves no faster than its vapour pressure in that functional allows (where it isn't also a reactant, and the calculated solids and 100 Pa of O2 can make it up; RPBE's is often many powers of ten above the others', and can give false etching), and the face keeps its structure. In a cycle, residues stay on top and block the face, and a solid that their chemical potentials favour is only noted. The precursor was also run by itself, on the steps that all its cycles on this face share, and once more with its metal's carbides, nitrides, oxides and phosphides free to grow and one atomic layer of the film within reach. Any carbon of its own can also become graphite, with no barrier, in a third such run, and in no other. In those three its own O, and its N except on a nitride, are crowded as its other fragments are. No other solid has a surface of its own, so the model can miss the growth of an oxide that ends a real window. The cycles ended sooner only where they repeated exactly, or were very slow to integrate. Any others are marked as still changing if their deposit varied by over 5% plus 0.005 atoms a nm² in the last 30, unless they swing. A swing's mean can depend on the time steps. The metal and each calculated compound of the film's two elements can grow, with no barrier to nucleation or to mixing, though a bare metal atom reaches a compound only through its pure solid, and one atomic layer of the earlier film can react in each cycle, or in the whole of a reactant's run by itself. Many windows rest on that depth. Bare foreign adatoms that are under 1e-20 a site name no solid, unless the face also holds islands of them, or bare carbon chains.", "crowding": "A fragment's binding weakens as in DFT's layers of it, or of one with the same two or more atoms other than H, and steeply beyond the densest, which a small cell can make too sharp for a large ligand. Any other, and NH3, is raised by the layer's spreading pressure times its van der Waals footprint, and if it's volatile by at most its binding. Any attraction in DFT's layers is left out, unless single atoms gather into islands. A gas with a calculated vapour pressure counts as volatile above 1e-4 Pa, a sharp switch that can itself start or stop the growth. Only this cycle's own layers lend their curves, so another cycle on this face may crowd the same fragment differently. A molecule that may lie on top of the layer takes almost no room, so one that evaporates slowly can pile up past a layer. A metal complex's saddle is raised as its reactants are, and any other by the mean of its two sides. There are no hydrogen bonds between unlike species, so NH3 and H2O are hindered too much. In 5678 of our rev-vdW-DF2 calculations of a fragment or a saddle in a layer of another, made after this rule was chosen, the mean rise was 0.52 eV, and 0.80 eV by this rule, whose mean error was 0.50 eV (77% of the rises' mean size). 40% of those layers were of O, CO, Cl or F, and 75% on pure metals. A full layer can jam, since a step's products need their whole size in it, which can give a false lack of growth. Growth can be very sensitive to those sizes: making one residue 7% smaller cut one cycle's a hundredfold, and giving fragments that differ only in H their own sizes, in place of one, moved some onsets by over 200 K, in several functionals alike. The model also assumes that H crowds only H, that bare metal atoms crowd only each other, that a co-reactant's own O, N, halogen, Si, B, Al or Zn species crowd only each other (but for O beside a halide or oxide precursor), and that all the rest crowd each other. In DFT's layers those groups do crowd each other. The assumption stands in for a real layer's defects and for reactions on top of it, so the groups' amounts can add up to more than a real face holds. One further run has a single group. Where a layer was calculated in two cells, and its lone fragment binds more strongly in the wider one than in the narrower, that gain is left out, as is any smaller repulsion."}, "checks_against_measurements": ["This model missed our pass mark against published processes (70% of each outcome right, and temperatures within 50 K, better than guessing their median and 75% in order). So did an earlier version, whose cases guided its changes. It ran at its own doses, on flat faces, and is fitted to no case, but wasn't built blind to any. Growth counted, self-limited or not, at any temperature that the paper tried, unless one foreign solid stayed favoured. The figures are rev-vdW-DF2's. Its new cases are too few for a pass. Of 6 processes that grew the metal, it grew it in 3, but all of those are just old cases with one more dose. In 6 that grew an oxide or a nitride, it grew no metal, but nothing else either. For 7 precursors, its temperatures of decomposition were a mean 219 K from the published ones (42% of the absolute temperature; +162 K with its sign), or 120 K (23%; +40 K) if their carbon can become graphite, against 85 K for guessing their median. Many of the published ones are only upper bounds, and one is disputed. On the old cases, which are no test of the changes, it grew the metal in 19 of the 24 that did (RPBE in 4, and rev-vdW-DF2 in 2 if every adsorbate crowds every other), and wrongly in 3 of the 11 that didn't. It was off by 78 K (16%; +58 K) in 18 lowest reported temperatures of growth, against 47 K for guessing, and by 267 K (50%; +255 K) in 8 of decomposition, or 126 K (24%; +37 K) with graphite, against 86 K. Temperatures outside 50 to 650 °C count as those ends, and without graphite 9 of the 15 precursors didn't decompose below 650 °C. Most of the processes that grew the metal burn the ligands of Ru, Rh or Ir, and none confirms the model's growth from a chloride, or of a silicide or an aluminide.", "Against the tabulated enthalpies of 26 whole reactions of 12 precursors (halides, carbonyls and RuO₄), for each molecule of precursor, the mean absolute error was 1.57 eV (47% of the mean size) in rev-vdW-DF2, 1.59 (47%) in r²SCAN+rVV10, 1.94 (57%) in optB88-vdW and 1.76 (52%) in RPBE. Every one was too far uphill in every method, so the methods' spread doesn't show this error. VASP repeated three of them in all but RPBE, and was a further 0.05 to 0.36 eV uphill (2% to 13% of the error). In rev-vdW-DF2, 93 differences between them of over 0.3 eV (5.1 on average) were 15% off, and 95% had the right sign. So rev-vdW-DF2 missed our pass mark (0.5 eV and 15%). For 3 that burn two precursors' ligands, the mean absolute error was 5.53 eV (8.9% of the mean size) in rev-vdW-DF2, 4.46 (7.1%) in r²SCAN+rVV10, 5.67 (9.1%) in optB88-vdW and 4.88 (7.8%) in RPBE. So rev-vdW-DF2 missed our pass mark (the same).", "Against 15 barriers of small molecules on Ru, Rh, Ir and NiAl, derived from measurements (three are those of functionals that match molecular beams, one of them RPBE), the mean absolute error was 0.41 eV (46% of the mean size) in rev-vdW-DF2, 0.50 (55%) in r²SCAN+rVV10, 0.35 (39%) in optB88-vdW and 0.16 (18%) in RPBE. On average rev-vdW-DF2 put the 7 from the gas 0.56 eV (77%) too low, the 5 splittings on the surface 0.29 eV (31%) too low and the 3 recombinations 0.28 eV (22%) too high. In rev-vdW-DF2, 29 differences between them of over 0.2 eV (0.87 on average) were 58% off, and 86% had the right sign. So rev-vdW-DF2 missed our pass mark (0.2 eV and 25%, with differences under 50% off and 85% right in sign). RPBE met it. Trends between faces are barely tested. No measured case had a halogen, a precursor or a large ligand, or was on Mo or a silicide.", "Against 9 binding energies of H, O and small molecules on Ru, Rh and Ir, derived from measurements, the mean absolute error was 0.33 eV (29% of the mean size) in rev-vdW-DF2, 0.49 (43%) in r²SCAN+rVV10, 0.33 (29%) in optB88-vdW and 0.29 (25%) in RPBE. In rev-vdW-DF2, all of them were too strong. RPBE's error is mostly that of NH₃ and two alkanes, which it binds too weakly or not at all. In rev-vdW-DF2, 7 differences between them of over 0.2 eV (0.61 on average) were 25% off, and 100% had the right sign. So rev-vdW-DF2 missed our pass mark (0.2 eV and 25%, with differences under 50% off and 85% right in sign). Trends between faces are barely tested. No measured case had a halogen, a precursor or a large ligand, or was on Mo or a compound."], "this_network": {"fragments": 73, "steps": {"with a saddle": 87, "with no saddle on their lowest proposed path": 5, "with an estimated top": 1}, "layers": 13}, "how_steps_are_given": "Each functional's list is the reaction energy and the barrier (electronic, in eV), and log10 of the rate constant per second at 200, 300 and 400 °C. All are for the bare face, and count from reactants that lie apart, so crowding changes them. A rate is the constant times each reactant's coverage, and a landing's is for one site at its dose's pressure. The bonds and the prefactor are rev-vdW-DF2's, and the prefactor goes with the electronic barrier at 300 °C. The lists of fastest steps rank only scissions, chosen transfers and desorption, and not additions or most other reverse steps, which may be faster.", "cycle": {"simulation": "rev-vdW-DF2's at 50 °C", "outcome": "the cycles deposit an excess of the co-reactant's metal, off the film's composition; a dose converts or removes nearly all of the main solid within reach, so the amounts may depend on that assumed depth; the co-reactant by itself, from the clean face, goes on depositing its own metal", "its last cycle's balance for each Cu atom, to two figures, without traces but with side reactions, which an endless supply of gas can make huge": "5.2 Al(CH3CH(CH2)CH3)3(g) + Cu(P(CH3)3)Cp(g) → CuAl2(s) + 2.2 Al(s) + 0.28 Al(CH3CH(CH2)CH3)2Cp(g) + 0.71 AlCp(g) + 15 CH3C(CH2)CH3(g) + P(CH3)3(g) + 7.6 H2(g)", "route": "One closed route along that cycle's net flows, for one unit of CuAl2. Others run beside it, so its net reaction needn't be the balance.", "net": {"reaction": "3 Al(CH3CH(CH2)CH3)3(g) + Cu(P(CH3)3)Cp(g) → CuAl2(s) + Al(CH3CH(CH2)CH3)2Cp(g) + 7 CH3C(CH2)CH3(g) + P(CH3)3(g) + 7/2 H2(g)", "electronic energy, and free energy at 200, 300 and 400 °C with each gas at 1 bar, in eV": {"rev-vdW-DF2": [3.68, -3.25, -4.47, -5.7], "r²SCAN+rVV10": [4.32, -2.61, -3.83, -5.06], "optB88-vdW": [3.95, -2.98, -4.21, -5.44], "RPBE": [2.3, -4.63, -5.85, -7.08]}, "agreement": "The functionals agree on the sign at 300 °C, where they differ by up to 2.02 eV, or 44% of its mean size.", "by_other_methods": {"about": "Enthalpy at 298 K, partly from measurement. The gases and the solid's free atoms are in each method, in Gaussians, with rev-vdW-DF2's vibrations. The atoms condense by their elements' measured enthalpies of sublimation (CRC Handbook, 2000), and a compound forms from its elements in rev-vdW-DF2. It has no spin–orbit coupling, whose lowering of a heavy atom would put deposition further downhill. No rate or simulation uses it. Against the tabulated enthalpies of 12 reductions of gaseous halides and oxides by H₂, the mean absolute error was 0.46 eV (20% of the mean size) in ωB97M-V, 0.55 (23%) in ωB97M(2) and 0.35 (15%) in CCSD(T). So ωB97M-V missed our pass mark (0.5 eV and 15%). On the 26 reactions by which the slabs' methods were checked, the mean absolute error was 0.72 eV (21% of the mean size) in ωB97M-V, 0.85 (25%) in ωB97M(2) and 0.32 (9.4%) in CCSD(T). On the 3 that burn ligands, the mean absolute error was 1.68 eV (2.7% of the mean size) in ωB97M-V, 1.68 (2.7%) in ωB97M(2) and 0.32 (2.1%) in CCSD(T) (on the 1 that gave a value). No scored case had Rh or Ir.", "enthalpy_at_25_°C_eV": {"CCSD(T)": 3.88, "ωB97M-V": 3.76, "ωB97M(2)": 4.23}}}, "doses": [{"dose": "Cu(P(CH3)3)Cp", "sum": "2/7 CuAl2(s) + Cu(P(CH3)3)Cp(g) → 1/7 Cu9Al4(s) + P(CH3)3(g) + (Cp)*", "steps": [{"step": "Cu(P(CH3)3)Cp(g) → Cu(P(CH3)3)(Cp)*", "rev-vdW-DF2": [-1.77, 0.0, 3.8, 3.7, 3.7], "r²SCAN+rVV10": [-1.78, 0.0, 3.8, 3.7, 3.7], "optB88-vdW": [-1.93, 0.0, 3.8, 3.7, 3.7], "RPBE": [-0.47, 0.0, 3.2, 2.5, 2.0]}, {"step": "Cu(P(CH3)3)(Cp)* → Cu(P(CH3)3)* + (Cp)*", "rev-vdW-DF2": [-0.89, 0.04, 12.1, 12.2, 12.2], "r²SCAN+rVV10": [-0.95, 0.06, 11.9, 12.0, 12.1], "optB88-vdW": [-0.81, 0.03, 12.2, 12.2, 12.3], "RPBE": [-1.02, 0.01, 12.4, 12.4, 12.4], "bonds_at_the_saddle": "Cu–C 2.60 Å", "log10_prefactor": 12.5}, {"step": "Cu(P(CH3)3)* → Cu* + P(CH3)3*", "rev-vdW-DF2": [0.51, 0.77, 4.7, 6.0, 7.0], "r²SCAN+rVV10": [0.49, 0.94, 2.9, 4.6, 5.8], "optB88-vdW": [0.45, 0.74, 5.0, 6.3, 7.3], "RPBE": [0.7, 0.92, 3.0, 4.7, 5.9], "bonds_at_the_saddle": "Cu–P 2.78 Å", "log10_prefactor": 12.8}, {"step": "P(CH3)3* → P(CH3)3(g)", "rev-vdW-DF2": [1.19, 1.19, 4.4, 6.4, 7.7], "r²SCAN+rVV10": [1.32, 1.32, 3.0, 5.2, 6.8], "optB88-vdW": [1.22, 1.22, 4.0, 6.1, 7.5], "RPBE": [0.5, 0.5, 11.8, 12.5, 12.9], "log10_prefactor": 16.8}, {"step": "Cu* → Cu(s)", "reaction_energy_eV": {"rev-vdW-DF2": -0.4, "r²SCAN+rVV10": -0.4, "optB88-vdW": -0.36, "RPBE": -0.32}}, {"step": "9/14 CuAl2(s) → 1/14 Cu9Al4(s) + Al*", "times": "4/9", "reaction_energy_eV": {"rev-vdW-DF2": 0.19, "r²SCAN+rVV10": 0.25, "optB88-vdW": 0.14, "RPBE": 0.15}}, {"step": "2/3 Cu(s) + Al* → 1/3 Cu2Al3(s)", "times": "3/2", "reaction_energy_eV": {"rev-vdW-DF2": -0.34, "r²SCAN+rVV10": -0.48, "optB88-vdW": -0.31, "RPBE": -0.3}}, {"step": "9/19 Cu2Al3(s) → 2/19 Cu9Al4(s) + Al*", "times": "19/18", "reaction_energy_eV": {"rev-vdW-DF2": 0.17, "r²SCAN+rVV10": 0.29, "optB88-vdW": 0.15, "RPBE": 0.12}}]}, {"dose": "Al(CH3CH(CH2)CH3)3", "sum": "1/7 Cu9Al4(s) + 3 Al(CH3CH(CH2)CH3)3(g) + (Cp)* → 9/7 CuAl2(s) + Al(CH3CH(CH2)CH3)2Cp(g) + 7 CH3C(CH2)CH3(g) + 7/2 H2(g)", "steps": [{"step": "Al(CH3CH(CH2)CH3)3(g) → Al(CH3CH(CH2)CH3)3*", "times": "3", "rev-vdW-DF2": [-1.32, 0.0, 4.8, 4.7, 4.7], "r²SCAN+rVV10": [-1.38, 0.0, 4.8, 4.7, 4.7], "optB88-vdW": [-1.46, 0.0, 4.8, 4.7, 4.7], "RPBE": [0.31, 0.31, -4.7, -4.0, -3.4]}, {"step": "Al(CH3CH(CH2)CH3)3* → Al(CH3CH(CH2)CH3)2* + CH3CH(CH2)CH3*", "times": "3", "note": "Its lowest proposed path had no saddle. Any further barrier is the height of a pose on that path over the lowest one.", "rev-vdW-DF2": [-0.23, 9.6, 10.0, 10.3], "r²SCAN+rVV10": [-0.08, 0.19, 10.0, 10.4, 10.6], "optB88-vdW": [-0.27, 0.32, 8.7, 9.2, 9.6], "RPBE": [-0.52, 0.48, 7.0, 7.9, 8.5], "log10_prefactor": 12.1}, {"step": "Al(CH3CH(CH2)CH3)2* → Al(CH3CH(CH2)CH3)* + CH3CH(CH2)CH3*", "times": "2", "rev-vdW-DF2": [-0.12, 0.18, 10.3, 10.7, 10.9], "r²SCAN+rVV10": [-0.23, 0.08, 11.3, 11.5, 11.6], "optB88-vdW": [-0.02, 0.28, 9.3, 9.8, 10.2], "RPBE": [-0.29, 0.18, 10.3, 10.6, 10.9], "bonds_at_the_saddle": "Al–C 2.84 Å", "log10_prefactor": 12.2}, {"step": "Al(CH3CH(CH2)CH3)2* + (Cp)* → Al(CH3CH(CH2)CH3)2(Cp)*", "note": "Its lowest proposed path had no saddle. Any further barrier is the height of a pose on that path over the lowest one.", "rev-vdW-DF2": [0.34, 0.37, 7.6, 8.3, 8.8], "r²SCAN+rVV10": [0.22, 0.25, 9.0, 9.4, 9.7], "optB88-vdW": [0.34, 0.34, 8.1, 8.7, 9.1], "RPBE": [0.65, 0.65, 4.8, 6.0, 6.8], "log10_prefactor": 11.6}, {"step": "Al(CH3CH(CH2)CH3)2(Cp)* → Al(CH3CH(CH2)CH3)2Cp(g)", "rev-vdW-DF2": [1.26, 1.26, 6.0, 8.3, 10.0], "r²SCAN+rVV10": [1.29, 1.29, 5.7, 8.1, 9.8], "optB88-vdW": [1.42, 1.42, 4.4, 7.0, 8.8], "RPBE": [-0.5, 0.0, 13.0, 13.1, 13.1], "log10_prefactor": 19.4}, {"step": "Al(CH3CH(CH2)CH3)* → Al* + CH3CH(CH2)CH3*", "times": "2", "rev-vdW-DF2": [-0.18, 0.36, 8.5, 9.2, 9.6], "r²SCAN+rVV10": [-0.03, 0.47, 7.3, 8.2, 8.8], "optB88-vdW": [-0.22, 0.37, 8.5, 9.1, 9.6], "RPBE": [-0.14, 0.5, 7.0, 7.9, 8.6], "bonds_at_the_saddle": "Al–C 2.35 Å", "log10_prefactor": 12.4}, {"step": "CH3CH(CH2)CH3* → CH3C(CH2)CH3* + H*", "times": "7", "rev-vdW-DF2": [0.27, 0.9, 4.7, 6.2, 7.2], "r²SCAN+rVV10": [0.19, 0.96, 4.0, 5.6, 6.7], "optB88-vdW": [0.22, 0.9, 4.7, 6.2, 7.2], "RPBE": [0.54, 1.03, 3.3, 5.0, 6.2], "bonds_at_the_saddle": "C–H 1.97 Å", "log10_prefactor": 14.1}, {"step": "CH3C(CH2)CH3* → CH3C(CH2)CH3(g)", "times": "7", "rev-vdW-DF2": [0.97, 0.97, 7.5, 9.2, 10.4], "r²SCAN+rVV10": [1.15, 1.15, 5.6, 7.7, 9.1], "optB88-vdW": [1.04, 1.04, 6.8, 8.6, 9.9], "RPBE": [0.12, 0.12, 13.0, 13.1, 13.1], "log10_prefactor": 17.8}, {"step": "1/14 Cu9Al4(s) + Al* → 9/14 CuAl2(s)", "times": "2", "reaction_energy_eV": {"rev-vdW-DF2": -0.19, "r²SCAN+rVV10": -0.25, "optB88-vdW": -0.14, "RPBE": -0.15}}, {"step": "2 H* → H2*", "times": "7/2", "rev-vdW-DF2": [0.13, 0.76, 5.3, 6.6, 7.6], "r²SCAN+rVV10": [0.1, 0.66, 6.5, 7.6, 8.4], "optB88-vdW": [0.22, 0.9, 3.9, 5.5, 6.6], "RPBE": [0.07, 0.81, 4.8, 6.2, 7.2], "bonds_at_the_saddle": "H–H 1.10 Å", "log10_prefactor": 13.3}, {"step": "H2* → H2(g)", "times": "7/2", "rev-vdW-DF2": [0.05, 0.05, 11.3, 11.2, 11.2], "r²SCAN+rVV10": [0.05, 0.05, 11.3, 11.3, 11.2], "optB88-vdW": [0.06, 0.06, 11.2, 11.1, 11.1], "RPBE": [-0.01, 0.0, 12.0, 11.8, 11.6], "log10_prefactor": 11.7}]}]}, "competing_reactions": {"fastest_steps_of_each_reactant_and_ligand": {"Cu(P(CH3)3)(Cp)*": [{"step": "Cu(P(CH3)3)(Cp)* → Cu(P(CH3)3)* + (Cp)*", "values": "as above"}, {"step": "Cu(P(CH3)3)(Cp)* + H* → Cu(P(CH3)3)* + CpH*", "note": "Its top isn't a converged saddle, but is held where a learned potential's was.", "rev-vdW-DF2": [-1.32, 9.2, 9.6, 9.9], "r²SCAN+rVV10": [-1.59, 0.09, 10.5, 10.7, 10.8], "optB88-vdW": [-1.19, 0.26, 8.7, 9.2, 9.6], "RPBE": [-1.36, 0.32, 8.1, 8.7, 9.1], "log10_prefactor": 11.5}, {"step": "Cu(P(CH3)3)(Cp)* → Cu(Cp)* + P(CH3)3*", "rev-vdW-DF2": [-0.46, 0.35, 8.8, 9.5, 9.9], "r²SCAN+rVV10": [-0.61, 0.39, 8.4, 9.1, 9.7], "optB88-vdW": [-0.39, 0.36, 8.8, 9.5, 9.9], "RPBE": [-0.67, 0.41, 8.2, 9.0, 9.5], "bonds_at_the_saddle": "Cu–P 2.76 Å", "log10_prefactor": 12.6}, {"step": "Cu(P(CH3)3)(Cp)* → Cu(P(CH3)3)Cp(g)", "rev-vdW-DF2": [1.77, 1.77, -0.3, 2.9, 5.1], "r²SCAN+rVV10": [1.78, 1.78, -0.4, 2.7, 4.9], "optB88-vdW": [1.93, 1.93, -2.0, 1.4, 3.8], "RPBE": [0.47, 0.47, 13.0, 13.1, 13.1], "log10_prefactor": 18.4}], "Al(CH3CH(CH2)CH3)3*": [{"step": "Al(CH3CH(CH2)CH3)3* → Al(CH3CH(CH2)CH3)2* + CH3CH(CH2)CH3*", "values": "as above"}, {"step": "Al(CH3CH(CH2)CH3)3* → Al(CH3CH(CH2)CH3)3(g)", "rev-vdW-DF2": [1.32, 1.32, 5.2, 7.5, 9.1], "r²SCAN+rVV10": [1.38, 1.38, 4.5, 6.9, 8.6], "optB88-vdW": [1.46, 1.46, 3.7, 6.3, 8.0], "RPBE": [-0.31, 0.0, 13.0, 13.1, 13.1], "log10_prefactor": 19.1}], "P(CH3)3*": [{"step": "P(CH3)3* → P(CH3)3(g)", "values": "as above"}, {"step": "P(CH3)3* → P(CH3)2* + CH3*", "rev-vdW-DF2": [-0.2, 1.59, -3.1, -0.2, 1.8], "r²SCAN+rVV10": [-0.12, 1.73, -4.5, -1.4, 0.8], "optB88-vdW": [-0.27, 1.61, -3.3, -0.4, 1.7], "RPBE": [-0.29, 1.74, -4.6, -1.4, 0.8], "bonds_at_the_saddle": "C–P 2.37 Å", "log10_prefactor": 13.8}], "(Cp)*": [{"step": "(Cp)* → cyclo[CCHCHCHCH]* + H*", "rev-vdW-DF2": [0.01, 1.34, -0.6, 1.6, 3.1], "r²SCAN+rVV10": [-0.12, 1.23, 0.6, 2.6, 4.0], "optB88-vdW": [-0.06, 1.34, -0.6, 1.6, 3.1], "RPBE": [0.08, 1.53, -2.6, -0.1, 1.7], "bonds_at_the_saddle": "C–H 1.56 Å", "log10_prefactor": 13.4}, {"step": "(Cp)* → CHCHCHCHCH*", "rev-vdW-DF2": [0.06, 1.49, -2.7, -0.2, 1.7], "r²SCAN+rVV10": [-0.14, 1.49, -2.7, -0.1, 1.7], "optB88-vdW": [-0.01, 1.4, -1.8, 0.6, 2.3], "RPBE": [0.31, 1.61, -4.0, -1.2, 0.8], "bonds_at_the_saddle": "C–C 2.34 Å", "log10_prefactor": 12.9}], "CH3CH(CH2)CH3*": [{"step": "CH3CH(CH2)CH3* → CH3C(CH2)CH3* + H*", "values": "as above"}]}, "the_precursor_alone": {"about": "One dose and purge of the precursor on the clean face at 400 °C, in rev-vdW-DF2's simulation.", "gases_given_off_less_taken_up_per_nm2": {"Cu(P(CH3)3)Cp(g)": -18, "P(CH3)3(g)": 18, "AlCp(g)": 10, "CpH(g)": 5.4, "H2(g)": 0.18, "C2H2(g)": 0.17}, "left_on_each_nm2": {"Cu*": 7.0, "cyclo[CCCHCHCH]*": 2.8, "C*": 0.098}, "one_of_its_routes": "Cu(P(CH3)3)Cp(g) → Cu(s) + 2/3 CpH(g) + P(CH3)3(g) + 1/3 cyclo[CCCHCHCH]*", "steps": [{"step": "Cu(P(CH3)3)Cp(g) → Cu(P(CH3)3)(Cp)*", "values": "as above"}, {"step": "Cu(P(CH3)3)(Cp)* → Cu(P(CH3)3)* + (Cp)*", "values": "as above"}, {"step": "Cu(P(CH3)3)* → Cu* + P(CH3)3*", "values": "as above"}, {"step": "(Cp)* → cyclo[CCHCHCHCH]* + H*", "times": "1/3", "values": "as above"}, {"step": "cyclo[CCHCHCHCH]* → cyclo[CCCHCHCH]* + H*", "times": "1/3", "rev-vdW-DF2": [0.32, 1.33, 0.8, 3.0, 4.6], "r²SCAN+rVV10": [0.48, 1.56, -1.7, 0.9, 2.8], "optB88-vdW": [0.19, 1.24, 1.8, 3.8, 5.2], "RPBE": [0.36, 1.26, 1.5, 3.6, 5.0], "bonds_at_the_saddle": "C–H 1.60 Å", "log10_prefactor": 14.7}, {"step": "(Cp)* + H* → CpH*", "times": "2/3", "rev-vdW-DF2": [-0.42, 0.64, 5.4, 6.5, 7.3], "r²SCAN+rVV10": [-0.64, 0.68, 5.0, 6.2, 7.0], "optB88-vdW": [-0.39, 0.67, 5.1, 6.3, 7.1], "RPBE": [-0.34, 0.7, 4.8, 6.0, 6.8], "bonds_at_the_saddle": "C–H 1.63 Å", "log10_prefactor": 12.2}, {"step": "CpH* → CpH(g)", "times": "2/3", "rev-vdW-DF2": [1.52, 1.52, 2.3, 5.0, 6.9], "r²SCAN+rVV10": [1.73, 1.73, 0.1, 3.2, 5.3], "optB88-vdW": [1.57, 1.57, 1.8, 4.6, 6.5], "RPBE": [0.62, 0.62, 12.0, 13.0, 13.1], "log10_prefactor": 18.4}, {"step": "P(CH3)3* → P(CH3)3(g)", "values": "as above"}, {"step": "Cu* → Cu(s)", "values": "as above"}]}, "by_thermodynamics": {"about": "Each reactant's most favourable overall reaction by itself or with the film, whatever its rate, among the calculated solids and this network's gases, by rev-vdW-DF2's free energy at 300 °C.", "Cu(P(CH3)3)Cp": {"reaction": "38/3 CuAl2(s) + Cu(P(CH3)3)Cp(g) → 8/3 Al4C3(s) + 41/3 CuAl(s) + AlP(s) + 7 H2(g)", "electronic energy, and free energy at 200, 300 and 400 °C with each gas at 1 bar, in eV": {"rev-vdW-DF2": [-4.44, -8.19, -8.65, -9.12], "r²SCAN+rVV10": [-5.61, -9.37, -9.83, -10.3], "optB88-vdW": [-6.18, -9.93, -10.39, -10.86], "RPBE": [-0.82, -4.57, -5.03, -5.5]}, "agreement": "The functionals agree on the sign at 300 °C, where they differ by up to 5.36 eV, or 63% of its mean size."}, "Al(CH3CH(CH2)CH3)3": {"reaction": "15 CuAl2(s) + Al(CH3CH(CH2)CH3)3(g) → 4 Al4C3(s) + 15 CuAl(s) + 27/2 H2(g)", "electronic energy, and free energy at 200, 300 and 400 °C with each gas at 1 bar, in eV": {"rev-vdW-DF2": [-0.11, -8.96, -10.18, -11.41], "r²SCAN+rVV10": [-1.22, -10.07, -11.29, -12.53], "optB88-vdW": [-2.21, -11.07, -12.28, -13.52], "RPBE": [4.14, -4.71, -5.93, -7.16]}, "agreement": "The functionals agree on the sign at 300 °C, where they differ by up to 6.35 eV, or 64% of its mean size."}}, "decomposition_in_the_gas": {"method": "Single points in Gaussian bases in our DFT code, on PBE0-D3(BJ) structures, for the single steps that a search with the learned potential OrbMol-v2 found likeliest. Saddles have transition-state theory's rates, and bonds that break without one a ceiling, from rejoining at every collision. The rates are for 10 Pa of the vapour in 100 Pa of N2, and are forward ones alone, so less is lost where the products rejoin. Surfaces, chains and routes of several steps aren't counted, and can be far faster. Against 5 measured rates of silanes' and aluminium alkyls' eliminations at high pressure, the rates were off by a mean factor of 18.1 in ωB97M-V, 19.8 in PBE0-D3(BJ) and 86.0 in r²SCAN-D4. As free-energy barriers, in ωB97M-V, 8 differences between them of over 0.2 eV (0.68 on average) were 29% off, and 100% had the right sign. So ωB97M-V missed our pass mark (tenfold, with differences under 50% off and 85% right in sign). No transition metal's rate was checked, nor the slowing at low pressure. These rates aren't in the simulation.", "Cu(P(CH3)3)Cp": {"fastest_at_400_°C": "Cu(P(CH3)3)Cp → CuCp + P(CH3)3", "doubts": ["Some of these results are doubtful; see the notes after them."], "log10 of a ceiling on the calculated channels' forward rate per second at 200, 300 and 400 °C": {"ωB97M-V": [-5.2, -1.2, 1.6], "PBE0-D3(BJ)": [-7.0, -2.7, 0.3], "r²SCAN-D4": [-10.7, -5.7, -2.3], "ωB97M(2)": [-9.4, -4.7, -1.4], "CCSD(T)": [-8.1, -3.6, -0.4]}, "notes_on_the_results": {"doubts": ["ωB97M-V's energy of Cu(P(CH3)3)Cp → CuCp + P(CH3)3 is 26 kJ/mol below CCSD(T)'s 240 (both electronic), so the main value is unsure."]}}, "Al(CH3CH(CH2)CH3)3": {"fastest_at_400_°C": "Al(CH3CH(CH2)CH3)3 → AlH(CH3CH(CH2)CH3)2 + CH3C(CH2)CH3", "doubts": ["Some of these results are doubtful; see the notes after them."], "log10 of the calculated channels' forward rate per second at 200, 300 and 400 °C": {"ωB97M-V": [1.4, 3.6, 5.1], "PBE0-D3(BJ)": [2.2, 4.3, 5.7], "r²SCAN-D4": [3.6, 5.4, 6.4], "ωB97M(2)": [1.1, 3.3, 4.9], "CCSD(T)": [1.1, 3.3, 4.9]}, "notes_on_the_results": {"doubts": ["This molecule is one of the check's. At 140 °C and high pressure, ωB97M-V's rate for single molecules is 280 times too fast."]}}}}, "simulated_growth": {"about": "Simulated every 25 °C. Growth is the metal's atoms a nm² in the last cycle, and counts from 0.15. It's unlimited, as in chemical vapour deposition, if it's over 30 or if a dose of the precursor by itself still deposits over a quarter as much after 200 to 1,900 s of it, on the shared steps, which lack any traps or routes that this cycle's add. That deposit may then still be changing, by tenfold or more. What one reactant deposits otherwise is named at about that share, and etching is a net loss of the metal. Such rates assume an endless supply of gas. Self-limited growth needn't be saturated, since the cycle may clear the residues that stop a reactant by itself. A window is where growth is self-limited, the metal's share of the deposit is within 9 at.% of the film's, the precursor doesn't go on depositing with its residues, and no foreign solid is named. One is named only if it's favoured at the end of every dose (in unlimited growth, of the precursor's), among the elements and the incomplete set of compounds, nearly all binary, that were calculated. The face also has to hold over one atom a nm² of each of its foreign elements, even if only in whole ligands, so a solid may be favoured within a window too. Of several, the one that gains most for each of its atoms is named, though another may be more stable. Where the cycles swing, and no solid passes that test in all of them, one that passes it in over half of them is named. All four functionals put every checked deposition from a halide, a carbonyl or RuO4 too far uphill, by about half of its enthalpy's mean size, so a lack of growth, or etching, may be false even where they agree.", "doubt": "As the precursor lands, a ligand already lets go of much of its hold on the metal, so its binding includes that, and its first barriers aren't those of the whole molecule. Whether a search finds such a form is partly chance, and can make similar precursors' binding differ by over 2 eV. The precursor's carbon has no sink in the model's main runs, so any that stays shuts the face, and limits the growth by assumption. A lack of deposition by the precursor alone, or a window's upper end, is therefore no sign that it's stable. In the other limit, if its carbon can also become graphite with no barrier, which may be too easy, the precursor alone first goes on depositing at 325 °C in rev-vdW-DF2. Only bare C atoms and chains become graphite, so any other fragments can jam the face, and delay that by over 100 K. In rev-vdW-DF2 at 50 to 400 °C a dose converts or removes nearly all of the main solid in the one layer within reach, so with a deeper reach it might go on. Near or below the simulated amounts of Cu* and CH*, DFT's layers rebuild the face or react, so their saturation is unsure, and a real face may go on reacting.", "rev-vdW-DF2": {"outcomes": {"50 °C": "the cycles deposit an excess of the co-reactant's metal, off the film's composition; a dose converts or removes nearly all of the main solid within reach, so the amounts may depend on that assumed depth; the co-reactant by itself, from the clean face, goes on depositing its own metal", "75 to 150 °C": "the cycles deposit an excess of the co-reactant's metal, off the film's composition, with solid C favoured; a dose converts or removes nearly all of the main solid within reach, so the amounts may depend on that assumed depth; the co-reactant by itself, from the clean face, goes on depositing its own metal", "175 °C": "growth, with solid C favoured; a dose converts or removes nearly all of the main solid within reach, so the amounts may depend on that assumed depth; the co-reactant by itself, from the clean face, goes on depositing its own metal", "200 to 225 °C": "the cycles deposit an excess of the co-reactant's metal, off the film's composition, with solid C favoured; a dose converts or removes nearly all of the main solid within reach, so the amounts may depend on that assumed depth; the co-reactant by itself, from the clean face, goes on depositing its own metal", "250 to 300 °C": "unlimited growth, off the film's composition, with solid C favoured; a dose converts or removes nearly all of the main solid within reach, so the amounts may depend on that assumed depth; the co-reactant by itself, from the clean face, goes on depositing its own metal", "325 to 375 °C": "the cycles deposit an excess of the co-reactant's metal, off the film's composition; a dose converts or removes nearly all of the main solid within reach, so the amounts may depend on that assumed depth; the co-reactant by itself, from the clean face, goes on depositing its own metal", "400 to 550 °C": "unlimited growth, off the film's composition, with solid C favoured; a dose converts or removes nearly all of the main solid within reach, so the amounts may depend on that assumed depth; the co-reactant by itself, from the clean face, goes on depositing its own metal", "575 to 650 °C": "the cycles deposit an excess of the co-reactant's metal, off the film's composition, with solid C favoured; a dose converts or removes nearly all of the main solid within reach, so the amounts may depend on that assumed depth; the co-reactant by itself, from the clean face, goes on depositing its own metal"}, "°C": [100, 150, 200, 250, 300, 350, 400], "Cu in a cycle": [21, 21, 23, 32, 30, 29, 30], "Al in a cycle": [3200, 1100, 15000, 1500000, 7600000, 7400000, 6700000], "Cu from the precursor alone, with no sink for its carbon": [0, 0.0062, 0, 0, 0.012, 0, 0], "Cu from the precursor alone, if its residues can form solids, and its carbon graphite, with no barrier": [0, 0.0062, 0, 0.019, 0.12, 1.6, 8.0], "atoms from Al(CH3CH(CH2)CH3)3 alone, in one dose after a long exposure of the clean face": [3500, 58000, 550000, 3400000, 7800000, 7400000, 6700000], "still_changing_in_the_last_cycle": "125 to 225 °C", "C left in broken ligands by its first dose": [0.013, 0.86, 8.3, 14, 14, 14, 14]}, "r²SCAN+rVV10": {"outcomes": {"50 °C": "growth; the co-reactant by itself, from the clean face, goes on depositing its own metal", "75 to 100 °C": "the cycles deposit an excess of the co-reactant's metal, off the film's composition, with solid Al4C3 favoured; the co-reactant by itself, from the clean face, goes on depositing its own metal", "125 °C": "growth, with solid C favoured; the co-reactant by itself, from the clean face, goes on depositing its own metal", "150 to 200 °C": "growth, off the film's composition, with solid C favoured; the co-reactant by itself, from the clean face, goes on depositing its own metal", "225 °C": "growth, off the film's composition, with solid C favoured; a dose converts or removes nearly all of the main solid within reach, so the amounts may depend on that assumed depth; the co-reactant by itself, from the clean face, goes on depositing its own metal", "250 °C": "growth, with solid C favoured; a dose converts or removes nearly all of the main solid within reach, so the amounts may depend on that assumed depth; the co-reactant by itself, from the clean face, goes on depositing its own metal", "275 to 325 °C": "the cycles deposit an excess of the co-reactant's metal, off the film's composition, with solid C favoured; a dose converts or removes nearly all of the main solid within reach, so the amounts may depend on that assumed depth; the co-reactant by itself, from the clean face, goes on depositing its own metal", "350 to 375 °C": "the cycles deposit an excess of the co-reactant's metal, off the film's composition, with solid Al4C3 favoured; a dose converts or removes nearly all of the main solid within reach, so the amounts may depend on that assumed depth; the co-reactant by itself, from the clean face, goes on depositing its own metal", "400 °C": "the cycles deposit an excess of the co-reactant's metal, off the film's composition, with solid Al4C3 favoured; the co-reactant by itself, from the clean face, goes on depositing its own metal", "425 to 550 °C": "the cycles deposit an excess of the co-reactant's metal, off the film's composition, with solid Al4C3 favoured; a dose converts or removes nearly all of the main solid within reach, so the amounts may depend on that assumed depth; the co-reactant by itself, from the clean face, goes on depositing its own metal", "575 to 650 °C": "the cycles deposit an excess of the co-reactant's metal, off the film's composition, with solid C favoured; a dose converts or removes nearly all of the main solid within reach, so the amounts may depend on that assumed depth; the co-reactant by itself, from the clean face, goes on depositing its own metal"}, "°C": [100, 150, 200, 250, 300, 350, 400], "Cu in a cycle": [2.1, 0.75, 1.4, 10, 17, 18, 1.2], "Al in a cycle": [99, 0.57, 0.89, 23, 500000, 3000000, 6400000], "Cu from the precursor alone, with no sink for its carbon": [0.022, 0, 0, 0, 0.026, 0.014, 0], "Cu from the precursor alone, if its residues can form solids, and its carbon graphite, with no barrier": [0.022, 0, 0, 0.016, 0.015, 0.25, 2.0], "atoms from Al(CH3CH(CH2)CH3)3 alone, in one dose after a long exposure of the clean face": [590, 12000, 28000, 150000, 840000, 3200000, 6400000], "still_changing_in_the_last_cycle": "100 to 175 and 250 °C", "where_the_layer_swings_from_cycle_to_cycle_so_that_the_last_ones'_mean_is_given": "225 °C", "C left in broken ligands by its first dose": [0.34, 10, 14, 14, 14, 14, 14]}, "optB88-vdW": {"outcomes": {"50 °C": "growth; a dose converts or removes nearly all of the main solid within reach, so the amounts may depend on that assumed depth; the co-reactant by itself, from the clean face, goes on depositing its own metal", "75 °C": "the cycles deposit an excess of the co-reactant's metal, off the film's composition; a dose converts or removes nearly all of the main solid within reach, so the amounts may depend on that assumed depth; the co-reactant by itself, from the clean face, goes on depositing its own metal", "100 to 150 °C": "the cycles deposit an excess of the co-reactant's metal, off the film's composition, with solid C favoured; a dose converts or removes nearly all of the main solid within reach, so the amounts may depend on that assumed depth; the co-reactant by itself, from the clean face, goes on depositing its own metal", "175 °C": "growth, with solid C favoured; a dose converts or removes nearly all of the main solid within reach, so the amounts may depend on that assumed depth; the co-reactant by itself, from the clean face, goes on depositing its own metal", "200 to 225 °C": "the cycles deposit an excess of the co-reactant's metal, off the film's composition, with solid C favoured; a dose converts or removes nearly all of the main solid within reach, so the amounts may depend on that assumed depth; the co-reactant by itself, from the clean face, goes on depositing its own metal", "250 °C": "the cycles deposit an excess of the co-reactant's metal, off the film's composition; a dose converts or removes nearly all of the main solid within reach, so the amounts may depend on that assumed depth; the co-reactant by itself, from the clean face, goes on depositing its own metal", "275 to 300 °C": "unlimited growth, off the film's composition, with solid C favoured; a dose converts or removes nearly all of the main solid within reach, so the amounts may depend on that assumed depth; the co-reactant by itself, from the clean face, goes on depositing its own metal", "325 to 375 °C": "the cycles deposit an excess of the co-reactant's metal, off the film's composition; a dose converts or removes nearly all of the main solid within reach, so the amounts may depend on that assumed depth; the co-reactant by itself, from the clean face, goes on depositing its own metal", "400 to 650 °C": "unlimited growth, off the film's composition, with solid C favoured; a dose converts or removes nearly all of the main solid within reach, so the amounts may depend on that assumed depth; the co-reactant by itself, from the clean face, goes on depositing its own metal"}, "°C": [100, 150, 200, 250, 300, 350, 400], "Cu in a cycle": [24, 22, 26, 29, 32, 13, 32], "Al in a cycle": [1600, 190, 700, 1200000, 7600000, 7400000, 7000000], "Cu from the precursor alone, with no sink for its carbon": [0.0053, 0, 0.0095, 0.021, 0, 0, 0], "Cu from the precursor alone, if its residues can form solids, and its carbon graphite, with no barrier": [0.0053, 0, 0.012, 0.019, 0.012, 1.6, 10], "atoms from Al(CH3CH(CH2)CH3)3 alone, in one dose after a long exposure of the clean face": [1800, 32000, 320000, 2100000, 7800000, 7400000, 7000000], "still_changing_in_the_last_cycle": "125 to 150 and 200 °C", "C left in broken ligands by its first dose": [0.014, 0.92, 8.8, 14, 14, 14, 16]}, "RPBE": {"outcomes": {"50 to 100 °C": "no growth of CuAl2", "125 to 550 °C": "no growth of CuAl2, with solid C favoured", "575 to 650 °C": "self-limited growth, off the film's composition, with solid C favoured"}, "°C": [100, 150, 200, 250, 300, 350, 400], "Cu in a cycle": [-0.047, 0, 0.027, 0.0076, 0, 0, 0.0062], "Al in a cycle": [-0.022, 0, -0.018, 0, 0, 0, 0], "Cu from the precursor alone, with no sink for its carbon": [-0.032, 0, 0.012, 0.024, 0.0062, 0, 0.007], "Cu from the precursor alone, if its residues can form solids, and its carbon graphite, with no barrier": [-0.032, 0, 0.012, 0.025, 0.026, 0.026, 0.27], "still_changing_in_the_last_cycle": "50 to 125, 225 to 250, 425 and 500 to 650 °C", "earlier_cycles_that_did_grow_where_the_last_doesn't,_if_ten_or_more": {"250 °C": 24, "275 °C": 19, "300 °C": 18, "325 °C": 21, "350 °C": 23, "375 °C": 22, "400 °C": 22}, "C left in broken ligands by its first dose": [0, 0, 0.1, 1.8, 5.8, 7.1, 7.3], "at_400_°C_where_the_cycles_give_no_growth": {"left_on_each_nm2": {"Cu*": 11, "cyclo[CCCHCHCH]*": 2.4, "CH*": 0.43, "C*": 0.18}, "most_limiting_step": "None was found within a few cycles, but making CHCHCH* → C2H2* + CH* ten times faster both ways helps later. Over the last 20 of 200 more cycles the mean growth is 0.0028 with that haste, and 0.0009 without. No other step was followed so long."}}, "rev-vdW-DF2, if every adsorbate crowds every other": {"50 °C": "growth, off the film's composition, with solid Al4C3 favoured; the co-reactant by itself, from the clean face, goes on depositing its own metal", "75 °C": "the cycles deposit an excess of the co-reactant's metal, off the film's composition, with solid Al4C3 favoured; the co-reactant by itself, from the clean face, goes on depositing its own metal", "100 °C": "the cycles deposit an excess of the co-reactant's metal, off the film's composition, with solid Al4C3 favoured; a dose converts or removes nearly all of the main solid within reach, so the amounts may depend on that assumed depth; the co-reactant by itself, from the clean face, goes on depositing its own metal", "125 °C": "the cycles deposit an excess of the co-reactant's metal, off the film's composition, with solid C favoured; a dose converts or removes nearly all of the main solid within reach, so the amounts may depend on that assumed depth; the co-reactant by itself, from the clean face, goes on depositing its own metal", "150 °C": "growth, with solid C favoured; a dose converts or removes nearly all of the main solid within reach, so the amounts may depend on that assumed depth; the co-reactant by itself, from the clean face, goes on depositing its own metal", "175 °C": "growth, off the film's composition, with solid C favoured; the co-reactant by itself, from the clean face, goes on depositing its own metal", "200 to 550 °C": "no growth of CuAl2, with solid C favoured; the co-reactant by itself, from the clean face, goes on depositing its own metal", "575 °C": "the cycles deposit an excess of the co-reactant's metal, off the film's composition, with solid C favoured; a dose converts or removes nearly all of the main solid within reach, so the amounts may depend on that assumed depth; the co-reactant by itself, from the clean face, goes on depositing its own metal", "600 to 650 °C": "the cycles deposit an excess of the co-reactant's metal, off the film's composition; a dose converts or removes nearly all of the main solid within reach, so the amounts may depend on that assumed depth; the co-reactant by itself, from the clean face, goes on depositing its own metal"}}, "one_simulated_cycle": {"about": "Cycle 100 of rev-vdW-DF2's simulation at 50 °C, on each nm². Only the largest amounts are given.", "doses": [{"dose": "Cu(P(CH3)3)Cp", "gases_given_off_less_taken_up": {"Cu(P(CH3)3)Cp(g)": -18, "P(CH3)3(g)": 18, "AlCp(g)": 13, "CpH(g)": 0.22, "H2(g)": 0.011}, "left_after_its_purge": {"(Cp)*": 2.8, "Al(Cp)*": 2.2, "Cu*": 0.2}, "change_in_solids": {"Al(s)": -6.4, "CuAl2(s)": -2.9, "Cu9Al4(s)": 2.2}}, {"dose": "Al(CH3CH(CH2)CH3)3", "gases_given_off_less_taken_up": {"CH3C(CH2)CH3(g)": 270, "H2(g)": 140, "Al(CH3CH(CH2)CH3)3(g)": -94, "Al(CH3CH(CH2)CH3)2Cp(g)": 5.0}, "left_after_its_purge": {"Al*": 12}, "change_in_solids": {"Al(s)": 47, "CuAl2(s)": 21, "Cu9Al4(s)": -2.2, "Cu2Al3(s)": 0.024}}]}, "simulated_window_up_to_400_°C": {"rev-vdW-DF2": "none", "r²SCAN+rVV10": "none", "optB88-vdW": "none", "RPBE": "none", "agreement": "No functional has one.", "rev-vdW-DF2, if every adsorbate crowds every other": "none"}}